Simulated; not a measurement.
{"material": "Hf0.5Zr0.5O2 with Be on 3.12% of the cation sites and compensating vacancies on 1.56% of the O sites, as a (001) film at +2% biaxial strain", "series": ["Hf0.5Zr0.5O2 with 1 X on cation sites and 1 anion vacancy, in a cell of 32 formula units, as a (001) film at +2% strain: the element X changes", "Hf0.5Zr0.5O2 with 1 Be on cation sites and 1 anion vacancy, in a cell of 32 formula units, as a (001) film: the strain changes", "Fluorite oxides with 1 Be on cation sites and 1 anion vacancy, in a cell of 32 formula units, as a (001) film at +2% strain: the host changes"], "method": "Plane-wave PAW DFT in our DFT code, with static nuclei, in a neutral periodic cell of 32 formula units, Zr16Hf15BeO63. Structures were searched with the learned potential PET-MAD, which also proposed the steps, and relaxed on r²SCAN+rVV10's forces at the k-point (¼, ¼, ¼). Values in r²SCAN, PBEsol and LDA are each relaxed again in that functional, on its own lattice, and HSE06's are single points on the r²SCAN+rVV10 structures. Energies, gaps and charges are taken on four k-points that include Γ, after a search for lower electronic states, which also tries spin in the main method, and in the others if the gap is narrow. A gap is between the last filled and the first empty level there, a defect's included. The smooth cutoff is centred at 570 eV, or 510 eV in HSE06. The film is a bulk cell with no surfaces, whose plane is held at this strain from the same composition's stress-free polar phase (positive is tensile). It can stretch and shear out of that plane. The polar phase's long axis is a, its polar and spacer layers alternate along b, and its polar axis is c. Space groups are those of the pure oxides. The starting state was tested for a plateau by relaxing its atoms further, towards 0.001 eV/Å, and then its cell if they moved, and any fall of over 0.5 meV per formula unit was kept. The reversed states and any minimum on a route weren't tested so. The cations are in one fixed quasi-random arrangement. Coordinations are Hoppe's effective ones, with their weighted bond lengths. The dopants' and vacancies' sites aren't searched again in the reversed state, so it can differ in energy. Uniform reversal is a climbing elastic band on which the rows of anions along c are held in step, as is the ions' net shift along a and b. The atoms are otherwise free. A barrier is its top over the starting state. That top wasn't tested for a second unstable direction, so a lower way may lie beside it. The polarisation is half the charge that a reversal moves along c, by Berry phases. Those phases, and the images' and the reversed state's energies, are at (¼, ¼, ¼). The steepest slope is the field along c at which the band's own path would run downhill throughout. Nothing is relaxed in a field, so it only estimates the intrinsic coercive field. Real films switch by nuclei and moving walls, at lower fields. The free path holds no atoms, and its barrier depends on the cell's size. It was searched with PET-MAD, on which its way between the saddles rests. The other methods have only the saddle that is highest in the main one.", "known_errors": ["The checks against measurements give mean differences, for r²SCAN+rVV10 unless another method is named. Our marks were set beforehand. A value's is in brackets, and changes between compositions or stresses have to be within 50% of their size, with 80% going the right way.", "The polarisation by the tetragonal route, against spontaneous ones inferred from Y-doped HfO2 films: 12% off on 3 values (mark 20%). This met our marks.", "That polarisation, against √3 times the remanent one of (111) HfO2 films with Ce, Y or Zr: 2.1 times as large on 5 values (mark 20%); the changes are 46% off; 2 of 2 go the right way. This missed our marks. A remanent value counts only the part of a film that is polar and switches.", "The steepest slope of a uniform reversal's energy against its polarisation, on the route where it's least, against the coercive fields along c of (111) HfO2 films with Ce, Y or Zr: 7.7 times as large on 5 values (mark 50%). This missed our marks. Films switch by nuclei and moving walls.", "Barriers have no measured values. Other dopants weren't checked, nor the effects of vacancies or strain.", "VASP's r²SCAN+rVV10 differs by 4% on 22 barriers (of 74 meV per formula unit on average).", "In undoped crystals, on 24 barriers (of 106 meV per formula unit on average), the differences from the RPA are 5% for r²SCAN+rVV10, 7% for r²SCAN, 5% for PBEsol, 9% for LDA and 12% for HSE06.", "The free path is searched twice, the second time harder, and the lower sound one is kept. ", "Our DFT code warns that the Berry phases' mesh is coarse, but 2×2×4 k-points changed 15 polarisations by 0.3% at most.", "Another quasi-random arrangement of the dopants changed 48 uniform barriers by 11% on average, and 37 meV per formula unit at most."], "doubts": ["Some of these results are doubtful; see the notes after them."], "starting_state": {"r²SCAN+rVV10": {"a_b_c_A": [5.349, 5.139, 5.024], "angles_deg": [89.9, 90.3, 90.0], "volume_per_cation_site_A3": 34.52, "by_element": {"Be": {"coordination": 3.0, "bond_A": 1.57, "bader_charge_e": 1.76}, "Hf": {"coordination": 6.5, "bond_A": 2.138, "bader_charge_e": 2.73}, "Zr": {"coordination": 6.5, "bond_A": 2.152, "bader_charge_e": 2.69}, "O": {"coordination": 3.2, "bond_A": 2.117, "bader_charge_e": -1.36}}, "mean_anion_shifts_from_fluorite_A": {"tetragonal_along_a": 0.372, "polar_along_c": 0.213, "antipolar_along_c": 0.259}, "mean_stress_in_the_plane_GPa": 8.0}, "gap_eV": {"r²SCAN+rVV10": 4.17, "HSE06": 5.35}}, "uniform_reversal": {"by the tetragonal structure": {"motion": "The threefold oxygens go back through their fluorite sites, and the same layers end polar.", "no_band_to_a_reversed_state": "In r²SCAN+rVV10 the reversed state relaxed to a structure nearer to the monoclinic phase. It ended 0.15 Å rms from the pure monoclinic phase, with 1 atom over 0.7 Å from its sites, and 11% of the way to the polar phase.", "barrier_to_the_tetragonal_phase_meV_per_formula_unit": null, "r²SCAN+rVV10": {"tetragonal_minimum": "a distorted one, in which only 29% of the Hf and Zr that could have eight bonds keep them", "anions'_mean_travel_against_the_cations_A": 0.191, "effective_charge_of_an_anion_over_that_travel_e": -1.84, "images": {"charge_switched_uC_per_cm2": [0.0, 3.4, 7.5, 11.8, 15.3, 18.9, 25.4, 30.8, 34.8, 37.5, 39.1, 38.1, 36.9, 35.2, 33.2, 32.0, 32.0, 31.9, 31.8, 32.0], "energy_meV_per_formula_unit": [0.0, 4.6, 12.7, 17.6, 15.2, 12.1, 8.8, -6.1, -24.6, -38.6, -44.9, -37.9, -24.3, -4.0, 15.7, 25.8, 25.8, 25.0, 20.8, 18.1], "largest_force_left_eV_per_A": 0.06}}, "top": {"r²SCAN+rVV10": {"a_b_c_A": [5.349, 5.139, 5.044], "angles_deg": [89.7, 94.4, 90.0], "volume_per_cation_site_A3": 34.56, "by_element": {"Be": {"coordination": 3.9, "bond_A": 1.684, "bader_charge_e": 1.76}, "Hf": {"coordination": 6.0, "bond_A": 2.113, "bader_charge_e": 2.73}, "Zr": {"coordination": 6.0, "bond_A": 2.128, "bader_charge_e": 2.68}, "O": {"coordination": 3.0, "bond_A": 2.102, "bader_charge_e": -1.36}}, "mean_anion_shifts_from_fluorite_A": {"tetragonal_along_a": 0.354, "polar_along_c": 0.026, "antipolar_along_c": 0.078}, "mean_stress_in_the_plane_GPa": 5.4}, "gap_eV": {"r²SCAN+rVV10": 4.5, "HSE06": 5.68}}}, "with the layers changing roles": {"motion": "The spacer layers turn polar as the polar ones turn into spacers. Halfway is the Pbcn structure, or the tetragonal one where the antipolar shift vanishes.", "barrier_meV_per_formula_unit": {"r²SCAN+rVV10": 24.9, "r²SCAN": 22.2, "PBEsol": 23.0, "LDA": 30.9, "HSE06": 23.0}, "HSE06_along_the_band": {"about": "The r²SCAN+rVV10 top is image 4, where the start is 0. HSE06 was run on each inner image whose r²SCAN+rVV10 energy over the start is positive and exceeds 80% of HSE06's at that top, and its highest counts as its top. Its own path wasn't relaxed.", "energy_by_image_meV_per_formula_unit": {"1": 23.0, "2": 17.1, "3": 18.5, "4": 18.8}}, "polarisation_uC_per_cm2": {"r²SCAN+rVV10": 40.7, "r²SCAN": 37.6, "PBEsol": 41.1, "LDA": 44.8}, "reversed_state's_energy_meV_per_formula_unit": {"r²SCAN+rVV10": -4.9, "r²SCAN": -4.8, "PBEsol": -3.1, "LDA": -2.8}, "no_field": "In r²SCAN+rVV10, r²SCAN, PBEsol and LDA the band takes another way, or is too irregular for one.", "antipolar_shift_near_halfway_A": {"r²SCAN+rVV10": 0.27, "r²SCAN": 0.27, "PBEsol": 0.27, "LDA": 0.27}, "r²SCAN+rVV10": {"note": "A structure on the way lies below both polar states, so they're only metastable against it.", "anions'_mean_travel_against_the_cations_A": 0.461, "effective_charge_of_an_anion_over_that_travel_e": -1.93, "images": {"charge_switched_uC_per_cm2": [0.0, -0.1, -0.9, 2.2, 5.2, 13.8, 26.2, 35.9, 48.0, 57.3, 66.4, 74.8, 81.4], "energy_meV_per_formula_unit": [0.0, 22.1, 18.3, 21.8, 24.9, 10.8, -0.6, -44.9, -29.8, -1.6, 9.2, 1.1, -4.9], "largest_force_left_eV_per_A": 0.07}}, "top": {"r²SCAN+rVV10": {"a_b_c_A": [5.349, 5.139, 5.042], "angles_deg": [89.8, 88.3, 90.0], "volume_per_cation_site_A3": 34.63, "by_element": {"Be": {"coordination": 3.0, "bond_A": 1.599, "bader_charge_e": 1.77}, "Hf": {"coordination": 6.3, "bond_A": 2.121, "bader_charge_e": 2.73}, "Zr": {"coordination": 6.2, "bond_A": 2.134, "bader_charge_e": 2.69}, "O": {"coordination": 3.1, "bond_A": 2.103, "bader_charge_e": -1.36}}, "mean_anion_shifts_from_fluorite_A": {"tetragonal_along_a": 0.392, "polar_along_c": 0.195, "antipolar_along_c": 0.257}, "mean_stress_in_the_plane_GPa": 5.1}, "gap_eV": {"r²SCAN+rVV10": 4.25, "HSE06": 5.42}}}, "across the cation planes": {"motion": "The threefold oxygens go on through a plane of cations, by the Pbcm structure. That moves charge the opposite way to the other two routes.", "barrier_meV_per_formula_unit": {"r²SCAN+rVV10": 148.5, "r²SCAN": 165.3, "PBEsol": 148.6, "LDA": 138.1, "HSE06": 182.9}, "polarisation_uC_per_cm2": {"r²SCAN+rVV10": 73.6, "r²SCAN": 75.5, "PBEsol": 73.2, "LDA": 71.8}, "steepest_slope_as_a_field_there_and_back_MV_per_cm": {"r²SCAN+rVV10": [14.3, 14.0], "r²SCAN": [15.4, 15.0], "PBEsol": [14.7, 14.4], "LDA": [14.3, 13.9]}, "reversed_state's_energy_meV_per_formula_unit": {"r²SCAN+rVV10": 0.5, "r²SCAN": 0.5, "PBEsol": 0.4, "LDA": 0.2}, "r²SCAN+rVV10": {"anions'_mean_travel_against_the_cations_A": 0.808, "effective_charge_of_an_anion_over_that_travel_e": -1.99, "images": {"charge_switched_uC_per_cm2": [0.0, 6.0, 5.0, 15.9, 32.3, 51.8, 74.0, 92.3, 109.3, 123.8, 134.8, 141.0, 144.3, 147.2], "energy_meV_per_formula_unit": [0.0, 15.5, 16.9, 24.2, 67.4, 121.9, 148.2, 130.0, 86.8, 44.1, 20.7, 17.5, 16.1, 0.5], "largest_force_left_eV_per_A": 0.07}}, "top": {"r²SCAN+rVV10": {"a_b_c_A": [5.349, 5.139, 4.866], "volume_per_cation_site_A3": 33.44, "by_element": {"Be": {"coordination": 3.0, "bond_A": 1.558, "bader_charge_e": 1.76}, "Hf": {"coordination": 6.3, "bond_A": 2.139, "bader_charge_e": 2.72}, "Zr": {"coordination": 6.3, "bond_A": 2.151, "bader_charge_e": 2.68}, "O": {"coordination": 3.0, "bond_A": 2.108, "bader_charge_e": -1.36}}, "mean_anion_shifts_from_fluorite_A": {"tetragonal_along_a": 0.355, "polar_along_c": 0.6, "antipolar_along_c": 0.6}, "mean_stress_in_the_plane_GPa": 8.7}, "gap_eV": {"r²SCAN+rVV10": 3.72, "HSE06": 4.87}}}}, "easiest_uniform_route": {"r²SCAN+rVV10": "with the layers changing roles", "r²SCAN": "with the layers changing roles", "PBEsol": "with the layers changing roles", "LDA": "with the layers changing roles", "HSE06": "with the layers changing roles"}, "lowest_free_path_found": {"search": "PET-MAD relaxed 8 paths, towards 2 reversed states. The one that was kept, by its r²SCAN+rVV10 top, began as the route with the layers changing roles, taken as a moving front. It has 3 high summits in PET-MAD, of which r²SCAN+rVV10 refined 1.", "barrier_meV_per_formula_unit": {"r²SCAN+rVV10": 15.2, "r²SCAN": 9.4, "PBEsol": 13.8, "LDA": 21.7, "HSE06": 8.9}, "PET-MAD": {"deepest_well_on_the_way_under_both_polar_states_meV_per_formula_unit": 70}, "r²SCAN+rVV10": {"barrier_eV_per_cell": 0.49, "barrier_over_the_lowest_uniform_one": 0.61, "rows_of_oxygen_at_the_top": {"under a fifth of the way": 16, "on their way": 0, "over four fifths of the way": 0}}, "top": {"r²SCAN+rVV10": {"a_b_c_A": [5.349, 5.139, 5.045], "angles_deg": [90.1, 88.2, 90.0], "volume_per_cation_site_A3": 34.65, "by_element": {"Be": {"coordination": 3.0, "bond_A": 1.577, "bader_charge_e": 1.76}, "Hf": {"coordination": 6.3, "bond_A": 2.118, "bader_charge_e": 2.73}, "Zr": {"coordination": 6.3, "bond_A": 2.137, "bader_charge_e": 2.69}, "O": {"coordination": 3.1, "bond_A": 2.101, "bader_charge_e": -1.36}}, "mean_anion_shifts_from_fluorite_A": {"tetragonal_along_a": 0.397, "polar_along_c": 0.204, "antipolar_along_c": 0.271}, "mean_stress_in_the_plane_GPa": 5.0}, "gap_eV": {"r²SCAN+rVV10": 4.32, "HSE06": 5.48}}}, "changes": {"from": "Hf0.5Zr0.5O2 with Be on 3.12% of the cation sites and compensating vacancies on 1.56% of the O sites, as a (001) film at 0% biaxial strain", "the barrier to uniform reversal with the layers changing roles, in meV per formula unit": "Not compared, as the two cases' bands pass by different structures halfway.", "the barrier to uniform reversal across the cation planes, in meV per formula unit": {"r²SCAN+rVV10": 2.7, "r²SCAN": 7.3, "PBEsol": 1.4, "LDA": -5.9, "HSE06": 8.1, "methods_agree_on_the_sign": "no"}, "the barrier on the lowest free path found, in meV per formula unit": {"r²SCAN+rVV10": -13.9, "r²SCAN": -19.1, "PBEsol": -13.3, "LDA": -4.1, "HSE06": -20.1, "methods_agree_on_the_sign": "yes", "note": "The two paths lead to different reversed states, by different routes, which the methods can rank differently."}, "the polarisation that reverses across the cation planes, in μC/cm²": {"r²SCAN+rVV10": 2.3, "r²SCAN": 3.1, "PBEsol": 2.2, "LDA": 0.8, "methods_agree_on_the_sign": "yes"}}, "r²SCAN+rVV10_structure_at_the_top_with_the_layers_changing_roles": {"cell_A": [[10.698, 0.0, 0.0], [0.0, 10.277, 0.0], [0.307, 0.032, 10.079]], "fractional_positions": {"Be": "0.0314 0.0873 0.0207", "Hf": "0.0177 0.0082 0.4942; 0.9749 0.2362 0.7508; 0.0181 0.4913 0.5047; 0.9832 0.7407 0.2494; 0.2683 0.2355 0.4976; 0.2682 0.7545 0.5077; 0.4880 0.2378 0.2491; 0.4787 0.2338 0.7503; 0.5144 0.5044 0.9998; 0.5165 0.4935 0.5101; 0.4796 0.7337 0.2530; 0.7292 0.0106 0.7515; 0.7650 0.2551 0.0115; 0.7664 0.2371 0.4971; 0.7513 0.7353 0.0084", "Zr": "0.9899 0.2410 0.2460; 0.0161 0.5086 0.0003; 0.9935 0.7327 0.7312; 0.2299 0.0003 0.2398; 0.2206 0.0059 0.7573; 0.2701 0.2558 0.0082; 0.2316 0.5105 0.2527; 0.2372 0.5038 0.7450; 0.2638 0.7424 0.9958; 0.5144 0.9918 0.0122; 0.5162 0.0080 0.4960; 0.4870 0.7395 0.7448; 0.7453 0.0033 0.2413; 0.7317 0.5067 0.2567; 0.7378 0.5055 0.7477; 0.7642 0.7533 0.5080", "O": "0.1392 0.1420 0.1110; 0.1174 0.1427 0.3659; 0.1331 0.1452 0.6197; 0.0736 0.1203 0.8727; 0.0763 0.4044 0.1680; 0.1843 0.4027 0.4279; 0.0710 0.4052 0.6792; 0.1851 0.4089 0.9224; 0.1375 0.6446 0.1232; 0.0923 0.6265 0.3702; 0.1417 0.6392 0.6177; 0.1084 0.6399 0.8689; 0.0793 0.9003 0.1871; 0.1872 0.9103 0.4234; 0.0728 0.9008 0.6597; 0.1793 0.8900 0.9114; 0.3940 0.1137 0.1211; 0.3670 0.1089 0.3721; 0.3875 0.1090 0.6225; 0.3340 0.1274 0.8687; 0.3262 0.3464 0.1811; 0.4338 0.3442 0.4210; 0.3256 0.3472 0.6661; 0.4362 0.3464 0.9226; 0.3884 0.6046 0.1247; 0.3426 0.6265 0.3701; 0.3911 0.6118 0.6188; 0.3613 0.6093 0.8710; 0.3347 0.8501 0.1635; 0.4361 0.8453 0.4252; 0.3248 0.8479 0.6764; 0.4365 0.8435 0.9188; 0.6460 0.1353 0.1198; 0.6176 0.1436 0.3702; 0.6364 0.1461 0.6230; 0.5824 0.1165 0.8673; 0.5770 0.3968 0.1646; 0.6827 0.4023 0.4274; 0.5728 0.4047 0.6812; 0.6856 0.4126 0.9233; 0.6317 0.6378 0.1278; 0.5929 0.6270 0.3743; 0.6424 0.6373 0.6239; 0.6096 0.6417 0.8761; 0.5819 0.8960 0.1765; 0.6873 0.9094 0.4171; 0.5794 0.9008 0.6640; 0.6972 0.9037 0.9253; 0.9051 0.1192 0.1079; 0.8671 0.1084 0.3710; 0.8857 0.1054 0.6232; 0.8251 0.1433 0.8617; 0.8262 0.3474 0.1794; 0.9312 0.3440 0.4192; 0.8235 0.3502 0.6616; 0.9293 0.3584 0.9180; 0.8842 0.6078 0.1222; 0.8420 0.6264 0.3705; 0.8930 0.6086 0.6184; 0.8635 0.6426 0.8718; 0.8309 0.8463 0.1578; 0.9338 0.8478 0.4238; 0.8286 0.8475 0.6820"}}, "notes_on_the_results": {"doubts": ["In r²SCAN+rVV10 the band by the tetragonal structure doubles back, so its top (25.9 meV per formula unit) isn't counted as this route's barrier, and nor are the other methods'.", "In r²SCAN+rVV10 the band with the layers changing roles passes through a structure 40 meV per formula unit below both polar states. The barrier that is given counts from the start, and the climb out of that structure is larger.", "In PET-MAD the free path passes through a structure 70 meV per formula unit below both polar states. The barrier that is given counts from the start, and the climb out of that structure is larger.", "On the free path HSE06 has only a point at the r²SCAN+rVV10 top, and is much lower there. Its own top may lie elsewhere on that path and be higher."]}, "run_times": ["tighter r²SCAN+rVV10 relaxations of the phases in our DFT code, 6 runs (95 atoms): 58 to 116 s each on 8 vCPUs (AMD EPYC, AMD EPYC 9755, Intel Xeon 6975P-C).", "one route's r²SCAN+rVV10 relaxations and elastic bands in our DFT code, with starts and steps from PET-MAD, 4 runs (95 atoms): 1,272 to 2,428 s each on 8 vCPUs (AMD EPYC 9755).", "a search for paths with PET-MAD, and its r²SCAN+rVV10 saddles in our DFT code, 2 runs (95 atoms): 815 to 1,285 s each on 16 vCPUs (AMD EPYC 9755).", "r²SCAN+rVV10 single points in our DFT code, with a search for lower electronic states and Bader charges (95 atoms): 2,550 s on 8 vCPUs (AMD EPYC 9755).", "the phases, bands and saddle relaxed again in r²SCAN, in our DFT code, with steps from PET-MAD (95 atoms): 1,712 s on 8 vCPUs (AMD EPYC 9755).", "tighter r²SCAN relaxations of the phases in our DFT code (95 atoms): 400 s on 8 vCPUs (AMD EPYC 9755).", "r²SCAN single points in our DFT code, with a search for lower electronic states (95 atoms): 956 s on 8 vCPUs (AMD EPYC 9755).", "the phases, bands and saddle relaxed again in PBEsol, in our DFT code, with steps from PET-MAD (95 atoms): 1,790 s on 8 vCPUs (AMD EPYC 9755).", "tighter PBEsol relaxations of the phases in our DFT code (95 atoms): 367 s on 8 vCPUs (AMD EPYC 9755).", "PBEsol single points in our DFT code, with a search for lower electronic states (95 atoms): 190 s on 8 vCPUs (AMD EPYC 9755).", "the phases, bands and saddle relaxed again in LDA, in our DFT code, with steps from PET-MAD (95 atoms): 1,282 s on 8 vCPUs (AMD EPYC 9755).", "tighter LDA relaxations of the phases in our DFT code (95 atoms): 209 s on 8 vCPUs (AMD EPYC 9755).", "LDA single points in our DFT code, with a search for lower electronic states (95 atoms): 173 s on 8 vCPUs (AMD EPYC 9755).", "HSE06 single points in our DFT code, with a search for lower electronic states, 2 runs (95 atoms): 36 to 90 s each on one H100.", "r²SCAN+rVV10 single points in our DFT code, with a search for lower electronic states and Berry phases (95 atoms): 3,214 s on 8 vCPUs (AMD EPYC 9755).", "r²SCAN single points in our DFT code, with a search for lower electronic states and Berry phases (95 atoms): 2,604 s on 8 vCPUs (AMD EPYC 9755).", "PBEsol single points in our DFT code, with a search for lower electronic states and Berry phases (95 atoms): 645 s on 8 vCPUs (AMD EPYC 9755).", "LDA single points in our DFT code, with a search for lower electronic states and Berry phases (95 atoms): 357 s on 8 vCPUs (AMD EPYC 9755)."]}